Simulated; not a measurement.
{"formula": "Ag2BiTeO6", "space_group": "R-3", "property": "Bader charges", "method": {"name": "r²SCAN, with Bader's analysis of the density", "program": "our DFT code", "known_error": "In our tests on over 100 crystals, our DFT code's and VASP's mean charges of an element differed by 0.01 e in the median, and by about 0.3 e at most, in perchlorates, where our DFT code's match a calculation with all the electrons."}, "notes": ["A Bader charge is not an oxidation state: in a salt it's usually smaller, and in an alloy it also counts how the atoms share the space.", "Our own script averages the atoms' charges, and gives any maximum of the density on a bond between two like atoms of a non-metal or metalloid to those atoms.", "Electrons between the atoms, as in an electride, count as an atom's unless the density has a maximum there.", "The values leave out spin–orbit coupling.", "The remaining notes are on the crystal's structure and ground state.", "Without a U, r²SCAN can turn an insulating oxide or halide with moments into a metal.", "r²SCAN can give a metal moments that are too large, or that the real one lacks, and can choose the wrong order."], "caution": "The crystal's structure or ground state is in some doubt; see the notes after the results.", "values": {"mean_charges_e": {"Ag": 0.76, "Bi": 2.19, "Te": 3.37, "O": -1.18}, "mean_basin_volumes_Å3": {"Ag": 17.2, "Bi": 15.6, "Te": 8.7, "O": 12.4}}, "structure": {"cell": {"a": 5.718, "c": 14.117}, "sites": [["Ag", "6c", 0, 0, 0.25], ["Bi", "3a", 0, 0, 0], ["Te", "3b", 0, 0, 0.5], ["O", "18f", 0.0347, 0.4124, 0.2452]], "relaxed_in": "r²SCAN", "starting_structure": "a calculated one from the Alexandria database"}, "ground_state": {"method": "r²SCAN", "program": "our DFT code", "energy_above_hull_meV_per_atom": 77, "magnetic_order": "ferromagnetic", "kind_of_order_is_decided_in_this_method": false}, "notes_on_the_results": {"notes": ["The remaining notes are on the crystal's structure and ground state.", "The magnetic order is undecided, since the lowest states are too close to rank with confidence."]}, "run_times": {"this_property": ["Our DFT code, r²SCAN single point with Bader charges (10 atoms, 9×9×9 k-mesh, spin-polarised): 36 s on 16 vCPUs (AMD EPYC)."]}}